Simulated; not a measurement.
{"formula": "PtSbSe4", "space_group": "C2/m", "property": "relaxed structure and formation energy", "method": {"name": "r²SCAN+rVV10", "program": "dft", "known_error": "On layered crystals in our tests, it missed measured formation enthalpies by 0.08 eV per atom and volumes by 1.9% on average. Its competing phases and elements may have used any of our builds. Put on one zero, their energies agreed within 0.13 meV per atom in nine of ten, but about one magnetic run in fifty ended in another state."}, "notes": ["A learned potential took the relaxation's first steps, and DFT finished it. No distortion of lower symmetry was looked for, except any that an order of spins or orbitals brings, so the crystal may be unstable against one.", "The values with spin–orbit coupling rest on a further run, with no atom moved. All the others leave it out.", "The hull is built from a list of measured and predicted phases of these elements, in the same method. Most of those were relaxed by a learned potential and then loosely by DFT, which in a few left the potential's cell as it was.", "In our tests the cohesive energies of 22 transition metals missed by 0.4 eV per atom on average, and a compound carries its elements' errors in proportion.", "The states at the Fermi level are averaged over about 0.1 eV.", "A label such as Se1 counts that element's sites, in the structure's order.", "The formation energy is relative to fcc Pt, rhombohedral Sb and trigonal Se.", "Our list of phases has no other structure of this formula, so none was compared."], "structure": {"cell": {"a": 11.89, "b": 3.768, "c": 6.544, "beta": 101.05}, "sites": [["Pt", "2a", 0, 0, 0], ["Sb", "2d", 0, 0.5, 0.5], ["Se", "4i", 0.133, 0, 0.3494], ["Se", "4i", 0.3777, 0, 0.0955]], "relaxed_in": "r²SCAN+rVV10", "before_relaxation": {"source": "a calculated one from the Alexandria database", "space_group": "C2/m", "cell": {"a": 12.621, "b": 3.82, "c": 6.608, "beta": 100.1}, "sites": [["Pt", "2a", 0, 0, 0], ["Sb", "2d", 0, 0.5, 0.5], ["Se", "4i", 0.1258, 0, 0.3453], ["Se", "4i", 0.3848, 0, 0.098]]}}, "values": {"formation_energy_eV_per_atom": -0.295, "energy_above_hull_meV_per_atom": 47, "cohesive_energy_eV_per_atom": 3.58, "band_gap_eV": 0.0, "states_at_fermi_level_per_eV_per_atom": 0.58, "unenhanced_sommerfeld_coefficient_mJ_per_K2_per_mol_of_atoms": 1.36, "density_g_per_cm3": 7.3, "volume_Å3_per_atom": 23.98, "magnetic_order": "none", "formation_energy_with_spin_orbit_eV_per_atom": -0.287, "band_gap_with_spin_orbit_eV": 0.0, "states_at_fermi_level_with_spin_orbit_per_eV_per_atom": 0.58, "dimensions_of_bonding": 2, "is_polar": false, "nearest_neighbours_Å": {"Pt–Se": 2.52, "Sb–Se": 2.76}, "neighbours": {"Pt": "6 Se (2 at 2.52 and 4 at 2.53 Å) [PtSe₆ octahedron, angles 84 to 96°]", "Sb": "6 Se at 2.76 Å [SbSe₆ octahedron, angles 84 to 96°]", "Se1": "1 Pt at 2.52 Å and 2 Sb at 2.76 Å", "Se2": "2 Pt at 2.53 Å and 1 Sb at 2.76 Å"}, "shortest_distances_of_other_pairs_Å": {"Pt–Pt": 3.77, "Sb–Sb": 3.77, "Pt–Sb": 3.78}, "lowest_mixture_of_other_formulas": [{"formula": "PtSe2", "space_group": "P-3m1", "share_of_atoms": 0.5, "formation_energy_eV_per_atom": -0.443, "structure_is_from": "the Materials Project"}, {"formula": "SbSe2", "space_group": "C2/m", "share_of_atoms": 0.5, "formation_energy_eV_per_atom": -0.242, "structure_is_by_analogy": true}], "energy_above_that_mixture_meV_per_atom": 47}, "notes_on_the_results": {"notes": ["Through its 6 Se, Pt shares edges with 2 Pt and 4 Sb. Through its 6 Se, Sb shares edges with 4 Pt and 2 Sb.", "The strongest bonds, judged by their lengths, form layers, and the shortest contact between those is Se–Se at 3.59 Å.", "No lower state came from starting with parallel spins."]}, "run_times": {"relaxation_and_ground_state": ["The learned potential PET-MAD, first guess at the structure, which DFT may not use (6 atoms): 13 s on 4 vCPUs (AMD EPYC).", "r²SCAN+rVV10 single point, 2 runs (6 atoms): 9 s (240 k-points, light settings) and 11 s (72 k-points, spin-polarised) on 4 vCPUs (AMD EPYC).", "r²SCAN+rVV10 single point, 2 runs (6 atoms, 240 k-points, spin-polarised, light settings): 7 to 8 s each on 16 vCPUs (AMD EPYC).", "r²SCAN+rVV10 relaxation, 2 runs (6 atoms): 13 s (270 k-points, 8 steps) and 22 s (756 k-points, 6 steps) on 16 vCPUs (AMD EPYC).", "r²SCAN+rVV10 single point with band energies (6 atoms, 384 k-points, bands at 451 k-points): 12 s on 16 vCPUs (AMD EPYC).", "r²SCAN+rVV10 single point with density of states (6 atoms, 128 k-points, 1,024-point k-mesh for the density of states): 9 s on 16 vCPUs (AMD EPYC).", "r²SCAN+rVV10+SOC single point with density of states (6 atoms, 128 k-points, 1,024-point k-mesh for the density of states): 21 s on 16 vCPUs (AMD EPYC).", "Together these used 27 vCPU-minutes."]}}